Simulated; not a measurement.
{"formula": "BaTaV2O8", "space_group": "P1", "property": "refractive index and optical absorption", "method": {"name": "r²SCAN+U by independent particles, moved to HSE06's gap, without excitons, local fields, phonons or spin–orbit coupling", "program": "dft", "known_error": "We have no test on magnets, and in our tests on 54 other crystals with direct gaps over 1.2 eV, it missed the refractive index measured below the gap by 3% on average."}, "notes": ["HSE06 can hold up moments and open a false gap in a compound that is really a metal, as many with one d electron or a mixed valence are.", "The onsets share the error of HSE06's gap. In our tests on seven magnetic oxides of Ti or V, HSE06's gap was 0.9 to 2.2 eV wider than the measured one.", "The remaining notes are on the crystal's structure and ground state.", "r²SCAN+U can choose the wrong magnetic order, or give one to a crystal that really has none.", "A U can give moments to a compound with one d electron that really has none, as it does the metal SrVO₃, and VO₂, whose ions really pair.", "With a U, an order of the d orbitals can distort a crystal far more than it really does."], "caution": "Some of these results are doubtful; see the notes after them.", "structure": {"cell": {"a": 5.544, "b": 5.61, "c": 7.212, "alpha": 89.59, "beta": 89.69, "gamma": 60.72}, "sites": [["Ba", "1a", 0, 0, 0], ["Ta", "1a", 0.9936, 0.9808, 0.4941], ["V", "1a", 0.3281, 0.3193, 0.2486], ["V", "1a", 0.6627, 0.6399, 0.7483], ["O", "1a", 0.1577, 0.1375, 0.3424], ["O", "1a", 0.1598, 0.6586, 0.3387], ["O", "1a", 0.3214, 0.8174, 0.6763], ["O", "1a", 0.3298, 0.278, 0.0215], ["O", "1a", 0.6605, 0.6214, 0.9756], ["O", "1a", 0.6774, 0.123, 0.3401], ["O", "1a", 0.8305, 0.303, 0.6701], ["O", "1a", 0.8384, 0.8119, 0.6832]], "relaxed_in": "r²SCAN+U (U = 1 eV on V)", "starting_structure": "a calculated one from the Alexandria database"}, "values": {"refractive_index_at_long_wavelengths": 2.05, "electronic_permittivity": 4.2, "refractive_index_at_589_nm": 2.33, "refractive_index_at_589_nm_by_polarisation": {"at 45° from c": 2.21, "at 48° from a": 2.31, "at 43° from a": 2.46}, "birefringence_at_long_wavelengths": 0.074, "birefringence_at_589_nm": 0.254, "abbe_number": null, "onset_of_direct_absorption_at_1_per_μm_eV": 2.02, "onset_above_band_gap_eV": 0.15, "onset_of_direct_absorption_at_10_per_μm_eV": 2.3, "direct_absorption_at_589_nm_per_μm": 3.5, "efficiency_of_an_ideal_solar_cell_0.5_μm_thick_by_direct_absorption_percent": 19.8}, "ground_state": {"method": "r²SCAN+U", "program": "dft", "energy_above_hull_meV_per_atom": 70, "magnetic_order": "antiferromagnetic", "kind_of_order_is_decided_in_this_method": false}, "notes_on_the_results": {"notes": ["Every transition is moved up by 1.18 eV, which makes the least direct gap 2.02 eV, as in HSE06. The band gap in HSE06 is 1.87 eV, and without phonons nothing is absorbed between the two.", "The transition across r²SCAN+U's least direct gap is weak: its Kane energy 2|p|²/m is 0.02 eV, as a mean over polarisations. No transition at that point up to 3.0 eV higher has a mean Kane energy of 1 eV.", "Some polarisation reaches 1 per μm at 2.02 eV, and at 2.19 eV all of them do, a spread of 0.17 eV. The first polarisation lies nearly perpendicular to the bc plane and the last at 22° from c, 85° apart.", "Up to 9 eV, the mean ε₂, smoothed by 0.1 eV, has peaks of 3.1 at 2.5 eV, 0.66 at 3.6 eV, 5.4 at 6.8 eV and 3.9 at 8.2 eV.", "Light of 589 nm lies above the direct gap, so the index there is the real part of a complex one, which we haven't tested and which can change fast with the wavelength. The mean index doesn't rise from 656 nm to 486, where it is 2.25 and 1.45, so it has no Abbe number.", "Sunlight (AM1.5G) offers 17.6 mA/cm² above the band gap of 1.87 eV, of which a film 500 nm thick on a mirror, with no reflection at its front, absorbs 13.7 by direct transitions. With only the radiative loss of a perfect absorber with that gap, a film's efficiency would be 19.8%. That is as uncertain as the absorption near the edge.", "The shift exceeds the gap that it corrects, so the strength of the absorption near the edge is uncertain. Where that absorption is strong, the index is uncertain too, even at long wavelengths. In a magnet one shift for all transitions is crude, and those within an ion's own shell, which colour many such crystals, are missing.", "The remaining notes are on the crystal's structure and ground state.", "The crystal's relaxation began in space group P-3m1 with 12 atoms in the primitive cell, and didn't keep that symmetry.", "Against the structure on which the magnetic orders were first compared, the lowest one's relaxation strains the crystal by up to 1.3% and shifts atoms by up to 0.20 Å."]}, "run_times": {"this_property": ["HSE06 single point with band energies (24 atoms, 18 k-points, bands at 7 k-points, spin-polarised): 2.0 min on 16 vCPUs (AMD EPYC).", "r²SCAN+U single point with independent-particle optics (24 atoms, 240 k-points, 120-point k-mesh for the optics, 217 bands, k·p interpolation between the k-points, spin-polarised): 5.0 min on 16 vCPUs (AMD EPYC).", "r²SCAN+U single point with independent-particle optics (24 atoms, 240 k-points, 1 k-point for the optics, 72 empty bands, spin-polarised): 7.5 min on 16 vCPUs (AMD EPYC).", "Together these used 3.9 vCPU-hours."]}}